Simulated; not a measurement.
{"formula": "Be2Ge2AsP3", "space_group": "C2", "property": "point defect", "of": {"defect": "As on P's site", "site": ["P", "4c", 0.2499, 0.2571, 0.7739]}, "method": {"name": "r²SCAN supercell at one k-point, searched from several starting structures in PBEsol, corrected for its size, and set against HSE06's band edges", "program": "VASP 6.6.1, with our DFT code for the band edges and the permittivity, and pydefect 0.10.1 for the correction", "known_error": "This sort of defect wasn't checked systematically, but donors' levels deeper than 0.1 eV were 0.4 eV from measured ones on average, and anion vacancies' 0.6 eV; formation energies were 0.5 eV off for Schottky and Frenkel pairs, nearly all in halides, and a like calculation of neutral oxygen vacancies was 0.8 eV off."}, "notes": ["An electron that might trap itself beside it wasn't sought. Only the nearest neighbours are listed, so longer bonds may be left out."], "values": {"host_band_gap_eV": 1.48, "stable_charges": [0], "transition_levels": [], "formation_energy_with_fermi_level_at_valence_band_top_eV": {"0": 0.05}, "formation_energy_with_fermi_level_in_mid_gap_eV": 0.05, "growth_for_these_energies": {"favours_the_defect": "most", "chemical_potentials_from_elements_at_0_K_eV": {"As": -0.42, "P": -0.61}, "in_equilibrium_with": ["solid BeGeAs₂ from the Materials Project", "solid BeGeP₂ from the Materials Project"]}}, "structure": {"cell": {"a": 11.739, "b": 5.235, "c": 5.241, "beta": 116.47}, "sites": [["Be", "4c", 0.1283, 0, 0.87], ["Ge", "4c", 0.1265, 0.513, 0.3815], ["As", "2a", 0, 0.2265, 0], ["P", "2b", 0, 0.7838, 0.5], ["P", "4c", 0.2499, 0.2571, 0.7739]], "relaxed_in": "r²SCAN", "starting_structure": "a calculated one from the Open Quantum Materials Database"}, "ground_state": {"method": "r²SCAN", "program": "our DFT code", "energy_above_hull_meV_per_atom": 4, "magnetic_order": "none"}, "notes_on_the_results": {"notes": ["Charges from +2 to −2 were calculated, in a supercell of 48 atoms whose images lie 9.8 Å apart. There, at one mean-value k-point, away from Γ, VASP relaxed 16 defect structures with PBEsol, and then, with r²SCAN, the best at each charge that the defect held. A relaxation stops, often at its first step in the second functional, once it is predicted to gain under 4 meV more in the first or 8 meV in the second, and that gain is counted. One that runs out of steps may have up to 50 meV left. The size correction (after Kumagai and Oba) uses a static permittivity of 11.0 to 11.3 by axis. Of two sites it is on the one that is lowest at a charge of 0, by 0.03 eV in PBEsol. Its other charges were started only there, and on another site its levels may differ.", "Aligned by the mean electrostatic potential, HSE06's valence-band top lies 0.26 eV below r²SCAN's, and its conduction-band bottom 0.17 eV above r²SCAN's, whose gap is 1.04 eV with the supercell's settings. Unless it is said below, a deep level stays put while those edges move, so its depth changes by that edge's shift.", "The defect is neutral at every Fermi level, with no level in the gap.", "At a charge of 0, it has 2 Be at 2.24 Å and 2 Ge at 2.41 Å, where P had 2 Be at 2.18 Å and 2 Ge at 2.34 Å.", "These energies put the crystal 4 meV per atom above its competing phases of other formulas, which is within the functional's error, so it is taken as level with them, which narrows the chemical potentials' range or fixes them.", "The remaining notes are on the crystal's structure and ground state.", "At its size, the gap in r²SCAN is typically 20 to 40% too narrow, by our tests, and can be under half the real one."]}, "run_times": {"this_property": ["Our DFT code, r²SCAN single point, 2 runs (8 atoms): 6 s (72 k-points) and 11 s (245 k-points) on 4 vCPUs (AMD EPYC).", "Our DFT code, HSE06 single point with band energies (8 atoms, 5×5×5 k-mesh, bands at 3 k-points): 60 s on 16 vCPUs (AMD EPYC).", "Our DFT code, r²SCAN single point with band energies (8 atoms, 128 k-points, bands at 4 k-points): 6 s on 4 vCPUs (AMD EPYC 9R45).", "Our DFT code, r²SCAN DFPT Γ-point phonons, permittivity and Born charges with their ground state (8 atoms, 147 k-points, 9×9×9 k-mesh for the density and further k-points of its own for the field's response): 51 s on 16 vCPUs (AMD EPYC).", "pydefect, finite-size charge corrections, 12 runs: 2 to 4 s each on 4 vCPUs (AMD EPYC), summing to 35 s.", "Its runs, timed or not, include those on the perfect crystal, and any on an element, but not those behind its hull of competing phases."]}}